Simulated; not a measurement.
{"formula": "WO3", "space_group": "P6_3/mcm", "property": "Seebeck coefficient against doping and temperature", "of": {"carriers": "electrons"}, "method": {"name": "Boltzmann equation at a constant relaxation time, on HSE06's bands with spin–orbit coupling, as our own script fitted them to its levels and r²SCAN's", "program": "The DFT code and BoltzTraP2 26.3.1", "known_error": "In our only tests with gaps over 1 eV in r²SCAN, on three oxides and TiCoSb, whose gaps reach 2.2 eV, it fell short of all 14 measured coefficients, typically by a third."}, "notes": ["BoltzTraP2 interpolated the bands from 109 k-points that symmetry leaves distinct, and misses further points near the edges by about 1 meV.", "Each mass is that of one parabolic band with as many electrons and the same conductivity or Seebeck coefficient.", "The values without an axis are for grains of all orientations side by side.", "While one sign of carrier conducts, the coefficient depends on how the relaxation time changes with energy, and not on its length. The second set of values has scattering in proportion to the density of states, which in doped crystals missed measurements by more, nearly always falling short, and sometimes had the wrong sign.", "Doping only moves the Fermi level in the static crystal's bands, which is crude at 10²¹ per cm³. Phonon drag and polarons are left out, and whether the crystal can be so doped or so heated isn't calculated.", "The remaining notes are on the crystal's structure and ground state.", "The gap in r²SCAN is typically 20 to 30% too narrow, by our tests."], "caution": "The crystal's structure or ground state is in some doubt; see the notes after the results.", "structure": {"cell": {"a": 7.453, "c": 7.498}, "sites": [["W", "6g", 0.464, 0, 0.25], ["O", "6f", 0.5, 0, 0], ["O", "12j", 0.2076, 0.7841, 0.25]], "relaxed_in": "r²SCAN", "starting_structure": "a calculated one from the Materials Project"}, "values": {"net_doping_per_cm3": [1e+18, 1e+19, 1e+20, 1e+21], "seebeck_coefficient_microvolt_per_K": {"300 K": [-390, -204, -92, -31], "600 K": [-525, -333, -180, -61], "900 K": [-612, -417, -238, -86]}, "seebeck_coefficient_with_scattering_by_density_of_states_microvolt_per_K": {"300 K": [-324, -142, -19, -29], "600 K": [-423, -230, -75, -50], "900 K": [-498, -303, -134, -66]}, "seebeck_coefficient_by_axis_microvolt_per_K": {"a": {"300 K": [-377, -190, -78, -30], "600 K": [-505, -314, -169, -58], "900 K": [-598, -403, -230, -83]}, "c": {"300 K": [-397, -212, -97, -32], "600 K": [-535, -342, -185, -61], "900 K": [-619, -422, -242, -87]}}, "conductivity_over_relaxation_time_1e18_per_ohm_m_s": {"300 K": [0.071, 0.69, 5.9, 51], "600 K": [0.063, 0.62, 5.7, 50], "900 K": [0.058, 0.57, 5.5, 49]}, "conductivity_over_relaxation_time_by_axis_1e18_per_ohm_m_s": {"a": {"300 K": [0.04, 0.38, 2.6, 21], "600 K": [0.03, 0.3, 2.5, 21], "900 K": [0.026, 0.25, 2.4, 20]}, "c": {"300 K": [0.13, 1.3, 13, 110], "600 K": [0.13, 1.3, 12, 110], "900 K": [0.12, 1.2, 12, 110]}}, "fermi_level_above_the_conduction_band_bottom_eV": {"300 K": [-0.05, 0.02, 0.14, 0.39], "600 K": [-0.17, -0.04, 0.11, 0.39], "900 K": [-0.32, -0.14, 0.06, 0.38]}, "conductivity_mass_in_electron_masses": {"300 K": [0.4, 0.41, 0.48, 0.55], "600 K": [0.45, 0.45, 0.49, 0.56], "900 K": [0.49, 0.49, 0.51, 0.57]}, "seebeck_mass_in_electron_masses": {"300 K": [0.45, 0.46, 0.7, 1.0], "600 K": [0.64, 0.66, 0.87, 1.0], "900 K": [0.84, 0.85, 0.95, 1.0]}, "highest_power_factor_over_relaxation_time_1e10_W_per_m_K2_s": {"300 K": 10, "600 K": 28, "900 K": 45}, "doping_at_that_power_factor_per_cm3": {"300 K": 4e+20, "600 K": 4e+20, "900 K": 4e+20}, "seebeck_coefficient_at_that_power_factor_microvolt_per_K": {"300 K": -72, "600 K": -114, "900 K": -139}, "with_a_coefficient_of_at_least_100_microvolt_per_K": {"highest_power_factor_over_relaxation_time_1e10_W_per_m_K2_s": {"300 K": 4.1}, "doping_at_that_power_factor_per_cm3": {"300 K": 7e+19}, "seebeck_coefficient_at_that_power_factor_microvolt_per_K": {"300 K": -101}}, "gap_of_these_bands_eV": 2.36}, "ground_state": {"method": "r²SCAN", "program": "dft", "energy_above_hull_meV_per_atom": 15, "magnetic_order": "none"}, "notes_on_the_results": {"notes": ["The bands are r²SCAN's, corrected by a fit to HSE06's own levels at 36 k-points. Near the edges the fit misses a point that is left out of it by about 3 meV, on average.", "The bands have a gap of 2.36 eV, against a gap of 1.48 eV in r²SCAN with spin–orbit coupling.", "Within 0.3 eV of their bottom, the conduction bands have minima at Γ (one valley) and at Γ (one valley, 0.25 eV higher).", "The highest power factor is sought among the dopings of 10¹⁷ to 10²¹ per cm³ that give the coefficient the carriers' own sign, and leave the Fermi level within 0.5 eV of the gap. At 300 K its coefficient is under 100 μV/K in size, so the carriers' own conduction of heat would leave a poor thermoelectric.", "The remaining notes are on the crystal's structure and ground state.", "The crystal lies 15 meV per atom above another structure of this formula, a measured one (COD 2106293) in space group P-1."]}, "run_times": {"this_property": ["r²SCAN+SOC single point with band energies, 4 runs (24 atoms, 3×3×3 k-mesh): from 8 s (bands at 6 k-points) to 32 s (bands at 67 k-points) on 16 vCPUs, summing to 93 s.", "Gaussian-process model of a hybrid's correction to the bands, 3 runs: 1 to 2 s each on 4 vCPUs (AMD EPYC), summing to 5 s.", "HSE06+SOC single point with band energies, 5 runs (24 atoms, 3×3×3 k-mesh, bands at 6 k-points, light settings): 84 s to 5.1 min each on 32 vCPUs, summing to 16 min.", "BoltzTraP2, band interpolation and Boltzmann transport (24 atoms, 15 bands, 109 irreducible k-points): 4 s on 4 vCPUs (AMD EPYC).", "BoltzTraP2, band interpolation and search for valleys (24 atoms, 15 bands, 109 irreducible k-points): 2 s on 4 vCPUs (AMD EPYC).", "Together these used 9.0 vCPU-hours."]}}